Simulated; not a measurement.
{"formula": "SnO", "space_group": "P4/nmm", "property": "a calculation that gave no result", "of": {"calculation": "a search for hops in a learned potential", "settings": {"ion": "O", "by": "vacancy"}}, "method": {"name": "a search for hops in a learned potential, for the crystal as relaxed in r²SCAN+rVV10", "program": "UPET 0.3.1, and the DFT code"}, "caution": "The crystal's structure or ground state is in some doubt; see the notes after the results.", "structure": {"origin_choice": 2, "cell": {"a": 3.794, "c": 4.768}, "sites": [["Sn", "2c", 0.25, 0.25, 0.2403], ["O", "2a", 0.75, 0.25, 0]], "relaxed_in": "r²SCAN+rVV10", "starting_structure": "a measured one from the Crystallography Open Database"}, "ground_state": {"method": "r²SCAN+rVV10", "program": "dft", "energy_above_hull_meV_per_atom": 39, "magnetic_order": "none"}, "notes_on_the_results": {"notes": ["No barrier is given for O by vacancies in all three directions, since the search in the learned potential failed to reach the saddle of a hop that may decide the barrier, and a second search, in PET-OMat, gave no sound path either. So DFT had no sound path to calculate. The search ran in the learned potential PET-MAD, in a supercell of 64 atoms that repeats every 10.7 Å, with the crystal's lattice held. The vacancy and its saddles were then relaxed again in a cell of 320 atoms (19.1 Å), whose energies are given. Energies are counted from the vacancy's lowest form. The lowest hops are one of 2.68 Å along ⟨110⟩, with its saddle at 0.39 eV in the smaller cell; one of 4.77 Å along c, at 2.39 eV in the smaller cell; one of 3.79 Å along a, at 2.53 eV in the smaller cell. A saddle that is given only for the smaller cell couldn't be followed into the larger. Of 5 candidate hops, 3 were followed to a saddle. As the potential relaxes them, without DFT, the hops that it followed to a saddle cross the crystal in all three directions at 2.39 eV, which is at best an upper limit. That figure doesn't count as a value. Halfway along, and roughly relaxed by the potential in the smaller cell, one hop whose saddle wasn't reached lies at 2.12 eV. The search broke down there, so that is no result. Every barrier, place, length and energy here, but the perfect crystal's, comes from structures that the learned potential relaxed and DFT didn't. Fixed settings of the search for hops, unless a run says otherwise: BFGS relaxes the defect's forms to 0.015 eV/Å or for 150 steps, whichever comes first. A band starts with 5 to 9 images between its ends, and has springs of 1 eV/Å² and the improved tangent. FIRE moves it to 0.3 eV/Å or for 25 steps, and then, with its top image climbing and looser limits for the others, to 0.04 eV/Å or for 80 steps. A band that passes a resting place is split there. A top image that hasn't settled is then moved on its own, by BFGS. A hop is given up if its ends relax to other places, if over 0.12 eV/Å is left on its top image, or if an atom jumps over 2.2 Å between images. In a larger cell BFGS relaxes each form and saddle to 0.01 eV/Å or for 110 steps, with a saddle kept from moving along its band. Any band still running 120 minutes into the search is stopped, and so is any relaxation at 180 minutes. In the supercell the potential has 0.39 eV for the saddle that limits its own easiest path, and on the same structures, with no atom moved, a second potential, PET-OMat, has 0.41 eV.", "The remaining notes are on the crystal's structure and ground state.", "Only estimates put some other structures of this formula higher, so one may still be lower. They rest partly on a stored DFT result in the DFT code's r²SCAN+rVV10, and partly on structures that a learned potential relaxed, and DFT didn't.", "The ground state's bands, in r²SCAN+rVV10, touch or overlap only slightly, and that functional can close a real gap."]}, "run_times": {"this_calculation": ["The learned potential PET-MAD, relaxations and nudged elastic bands for a vacancy's hops (63 atoms, at least 3 paths, minima and saddles relaxed again with 319 atoms): 13 min on 16 vCPUs (AMD EPYC).", "The learned potential PET-OMat, relaxations and nudged elastic bands for a vacancy's hops (63 atoms, at least 3 paths, minima and saddles relaxed again with 319 atoms): 3.7 min on 16 vCPUs (AMD EPYC).", "Together these used 4.6 vCPU-hours."]}}